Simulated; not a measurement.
{"formula": "K3Zn2F7", "space_group": "I4/mmm", "property": "self-trapping of a carrier as a small polaron", "of": {"carrier": "electron"}, "method": {"name": "r²SCAN supercell at one k-point, searched from several distortions in PBEsol, with the carrier's self-interaction avoided by taking its energy from an orbital of the distorted, neutral cell and its forces from a run with a twentieth of it, and corrected for the cell's size", "program": "VASP 6.6.1, with our DFT code for the permittivities, and pydefect 0.10.1 for the correction", "known_error": "In 34 cases in oxides and halides, of which only three were free holes, it agreed with measurement on whether a carrier traps itself."}, "notes": ["A starting distortion around a single atom was calculated for Zn and K, and for no other element.", "Only a few of the crystal's bonds and sites were distorted, so a trap elsewhere isn't ruled out.", "The remaining notes are on the crystal's structure and ground state.", "The gap of a halide in r²SCAN is typically 25 to 35% too narrow, by our tests."], "caution": "Some of these results are doubtful; see the notes after them.", "structure": {"cell": {"a": 4.05, "c": 21.085}, "sites": [["K", "2a", 0, 0, 0], ["K", "4e", 0, 0, 0.1844], ["Zn", "4e", 0, 0, 0.4035], ["F", "2b", 0, 0, 0.5], ["F", "4e", 0, 0, 0.3083], ["F", "8g", 0, 0.5, 0.0949]], "relaxed_in": "r²SCAN", "starting_structure": "a measured one from the Crystallography Open Database"}, "values": {"trapping_energy_eV": 0.0}, "ground_state": {"method": "r²SCAN", "program": "our DFT code", "energy_above_hull_meV_per_atom": 0, "magnetic_order": "none"}, "notes_on_the_results": {"notes": ["The supercell has 108 atoms, and its images lie 12.1 Å apart. In that cell, at one mean-value k-point, away from Γ, VASP relaxed four starting distortions with PBEsol, and then with r²SCAN the lowest that stayed localised and the likeliest that didn't. In r²SCAN, at that k-point, the undistorted cell's lowest empty orbital is 50% on Zn, 28% on K and 22% on F, counting only what lies within spheres about the atoms, which would miss much of it if it is s-like.", "No self-trapped electron was found. Held on a single Zn (one with 6 F neighbours), it costs 0.04 eV more than a free electron at the conduction-band bottom, and is on the verge of spreading out. So the trapping energy is given as 0, though that cost is within this method's error. A large polaron, wider than the cell, isn't ruled out."]}, "run_times": {"this_property": ["Our DFT code, r²SCAN single point (12 atoms, 64 k-points): 5 s on 4 vCPUs (Intel Xeon 6975P-C).", "Our DFT code, r²SCAN DFPT Γ-point phonons, permittivity and Born charges with their ground state (12 atoms, 64 k-points, further k-points of its own for the field's response): 53 s on 4 vCPUs (Intel Xeon 6975P-C).", "pydefect, finite-size charge corrections, 3 runs: 3 to 5 s each on 4 vCPUs (AMD EPYC), summing to 13 s."]}}